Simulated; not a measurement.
{"formula": "La4RhSe3", "space_group": "Cmmm", "property": "relaxed structure and formation energy", "method": {"name": "r²SCAN+rVV10", "program": "dft"}, "notes": ["A learned potential took the relaxation's first steps, and DFT finished it. No distortion of lower symmetry was looked for, except any that an order of spins or orbitals brings, so the crystal may be unstable against one.", "The hull is built from a list of measured and predicted phases of these elements, in the same method. Most of those were relaxed by a learned potential and then loosely by DFT, which in a few left the potential's cell as it was.", "In our tests the cohesive energies of 22 transition metals missed by 0.4 eV per atom on average, and a compound carries its elements' errors in proportion.", "The states at the Fermi level are averaged over about 0.1 eV.", "A label such as La1 counts that element's sites, in the structure's order.", "The formation energy is relative to double hcp La, fcc Rh and trigonal Se.", "Our list of phases has no other structure of this formula, so none was compared."], "values": {"formation_energy_eV_per_atom": -1.856, "energy_above_hull_meV_per_atom": 44, "cohesive_energy_eV_per_atom": 5.71, "band_gap_eV": 0.0, "states_at_fermi_level_per_eV_per_atom": 0.69, "unenhanced_sommerfeld_coefficient_mJ_per_K2_per_mol_of_atoms": 1.62, "density_g_per_cm3": 6.62, "volume_Å3_per_atom": 28.09, "magnetic_order": "none", "dimensions_of_bonding": 3, "is_polar": false, "nearest_neighbours_Å": {"La–Rh": 2.86, "La–Se": 3.01}, "neighbours": {"La1": "2 Rh at 2.86 Å and 4 Se (2 at 3.10 and 2 at 3.18 Å)", "La2": "5 Se (4 at 3.01 and 1 at 3.09 Å) and 1 Rh at 3.10 Å", "Rh": "6 La (4 at 2.86 and 2 at 3.10 Å) [octahedron, angles 85 to 95°]", "Se1": "6 La (2 at 3.09 and 4 at 3.18 Å)", "Se2": "6 La (4 at 3.01 and 2 at 3.10 Å)"}, "shortest_distances_of_other_pairs_Å": {"La–La": 3.87}, "lowest_mixture_of_other_formulas": [{"formula": "LaSe", "space_group": "Fm-3m", "share_of_atoms": 0.75, "formation_energy_eV_per_atom": -2.274, "structure_is_from": "the Materials Project"}, {"formula": "LaRh", "space_group": "P6_3/mmc", "share_of_atoms": 0.25, "formation_energy_eV_per_atom": -0.777, "structure_is_from": "Alexandria"}], "energy_above_that_mixture_meV_per_atom": 44}, "structure": {"cell": {"a": 8.654, "b": 12.368, "c": 4.199}, "sites": [["La", "4g", 0.2762, 0, 0], ["La", "4j", 0, 0.2497, 0.5], ["Rh", "2c", 0.5, 0, 0.5], ["Se", "2d", 0, 0, 0.5], ["Se", "4e", 0.25, 0.25, 0]], "relaxed_in": "r²SCAN+rVV10", "before_relaxation": {"source": "a calculated one from the Alexandria database", "space_group": "Cmmm", "cell": {"a": 8.733, "b": 12.255, "c": 4.236}, "sites": [["La", "4g", 0.2676, 0, 0], ["La", "4j", 0, 0.2544, 0.5], ["Rh", "2c", 0.5, 0, 0.5], ["Se", "2d", 0, 0, 0.5], ["Se", "4e", 0.25, 0.25, 0]]}}, "notes_on_the_results": {"notes": ["Through its 4 Se, La1 shares edges with 5 La, and corners with 10 La (La–Se–La 83 to 180°). Through its 5 Se, La2 shares edges with 8 La, and corners with 9 La (La–Se–La 87 to 180°). That count leaves out Rh.", "No lower state came from starting with parallel or opposed spins."], "on_the_method": {"known_error": "On compounds with a large volume per atom in our tests, it missed measured formation enthalpies by 0.06 eV per atom and volumes by 1.7% on average. Its competing phases and elements may have used any of our builds. Put on one zero, their energies agreed within 0.13 meV per atom in nine of ten, but about one magnetic run in fifty ended in another state."}}, "run_times": {"relaxation_and_ground_state": ["The learned potential PET-MAD, first guess at the structure, which DFT may not use (8 atoms): 10 s on 4 vCPUs (AMD EPYC).", "r²SCAN+rVV10 single point, 7 runs (8 atoms): from 13 s (144 k-points, light settings) to 35 s (384 k-points) on 4 vCPUs (AMD EPYC), summing to 2.6 min.", "r²SCAN+rVV10 single point, 4 runs (spin-polarised, light settings): from 14 s (8 atoms, 144 k-points) to 19 s (16 atoms, 72 k-points) on 16 vCPUs (AMD EPYC), summing to 67 s.", "r²SCAN+rVV10 relaxation (8 atoms, 180 k-points, 11 steps): 15 s on 16 vCPUs (AMD EPYC).", "r²SCAN+rVV10 single point with band energies (8 atoms, 224 k-points, bands at 168 k-points): 12 s on 16 vCPUs (AMD EPYC).", "Together these used 36 vCPU-minutes."]}}